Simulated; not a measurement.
{"series": "Ions by the loss of X from ZrClX, in the gas", "what_changes": "the ligand X", "about": "These values are gathered from the members' own records, and the series may have further members that aren't given here. A pair of members is compared in the methods that have both. The methods disagree on it if two put it in opposite orders, each by more than any stated margin, and it's otherwise too close to tell if one is within that margin. Signs are counted likewise. A percentage is null where the mean size is within the margin. Agreement between methods doesn't show that they're right.", "quantities": [{"quantity": "the threshold at 0 K of dissociative attachment, with the electron on what is lost, in eV", "methods_and_checks": ["A threshold is the least energy that an electron has to bring for the parts at rest, with no barrier or resonance calculated, and a negative one means that the step gives out energy. Single points in PySCF, in a triple-zeta basis with diffuse functions (quadruple zeta for CCSD(T)), on ωB97X-D3(BJ) structures, with a shared spin–orbit shift and, unless the value is vertical, zero-point energy. A member may never have been made. Each ion has the lowest form that any start reached. Other isomers weren't searched for, and may lie lower. Thresholds of attachment aren't checked against measurements."], "members": [{"member": "e⁻ + ZrCpCl → ZrCl + Cp⁻ (X = Cp)", "note": "The doublet of ZrCl lies too close to its quartet to be sure of its spin.", "ωB97M-V": 3.2, "PBE0-D3(BJ)": 3.18, "r²SCAN-D4": 3.06, "B2GP-PLYP-D3(BJ)": 3.38, "CCSD(T)": 3.4}, {"member": "e⁻ + ZrHCl → ZrCl + H⁻ (X = H)", "note": "The doublet of ZrCl lies too close to its quartet to be sure of its spin.", "ωB97M-V": 2.37, "PBE0-D3(BJ)": 2.37, "r²SCAN-D4": 2.29, "B2GP-PLYP-D3(BJ)": 2.57, "CCSD(T)": 2.45}, {"member": "e⁻ + ZrMeCl → ZrCl + CH3⁻ (X = Me)", "note": "The singlet of ZrMeCl lies too close to its triplet to be sure of its spin. The doublet of ZrCl lies too close to its quartet to be sure of its spin.", "ωB97M-V": 3.07, "PBE0-D3(BJ)": 3.11, "r²SCAN-D4": 3.02, "B2GP-PLYP-D3(BJ)": 3.18, "CCSD(T)": 3.12}, {"member": "e⁻ + ZrEtCl → ZrCl + C2H5⁻ (X = Et)", "note": "ZrEtCl has 1 further Zr–C contact at a bonding distance (2.60 Å) and 1 further Zr–H contact at a bonding distance (2.17 Å). The singlet of ZrEtCl lies too close to its triplet to be sure of its spin. The doublet of ZrCl lies too close to its quartet to be sure of its spin.", "ωB97M-V": 3.21, "PBE0-D3(BJ)": 3.28, "r²SCAN-D4": 3.22, "B2GP-PLYP-D3(BJ)": 3.35, "CCSD(T)": 3.3}, {"member": "e⁻ + ZrFCl → ZrCl + F⁻ (X = F)", "note": "The doublet of ZrCl lies too close to its quartet to be sure of its spin.", "ωB97M-V": 3.5, "PBE0-D3(BJ)": 3.43, "r²SCAN-D4": 3.47, "B2GP-PLYP-D3(BJ)": 3.54, "CCSD(T)": 3.61}, {"member": "e⁻ + ZrCl2 → ZrCl + Cl⁻ (X = Cl)", "note": "The doublet of ZrCl lies too close to its quartet to be sure of its spin.", "ωB97M-V": 1.77, "PBE0-D3(BJ)": 1.74, "r²SCAN-D4": 1.72, "B2GP-PLYP-D3(BJ)": 1.94, "CCSD(T)": 1.92}, {"member": "e⁻ + ZrClBr → ZrCl + Br⁻ (X = Br)", "note": "The doublet of ZrCl lies too close to its quartet to be sure of its spin.", "ωB97M-V": 1.39, "PBE0-D3(BJ)": 1.36, "r²SCAN-D4": 1.33, "B2GP-PLYP-D3(BJ)": 1.59, "CCSD(T)": 1.52}, {"member": "e⁻ + ZrClI → ZrCl + I⁻ (X = I)", "note": "The doublet of ZrCl lies too close to its quartet to be sure of its spin.", "ωB97M-V": 0.89, "PBE0-D3(BJ)": 0.88, "r²SCAN-D4": 0.82, "B2GP-PLYP-D3(BJ)": 1.17, "CCSD(T)": 1.03}, {"member": "e⁻ + ZrCl(NH2) → ZrCl + NH2⁻ (X = NH2, amido)", "note": "The singlet of ZrCl(NH2) lies too close to its triplet to be sure of its spin. The doublet of ZrCl lies too close to its quartet to be sure of its spin.", "ωB97M-V": 3.79, "PBE0-D3(BJ)": 3.8, "r²SCAN-D4": 3.74, "B2GP-PLYP-D3(BJ)": 3.89, "CCSD(T)": 3.86}, {"member": "e⁻ + ZrCl(NMe2) → ZrCl + NMe2⁻ (X = NMe2, dimethylamido)", "note": "The methods disagree on the spin of ZrCl(NMe2): the singlet is lower in ωB97M-V, by up to 0.02 eV. The relaxed ZrCl(NMe2) is taken as the triplet in every method. The doublet of ZrCl lies too close to its quartet to be sure of its spin.", "ωB97M-V": 3.49, "PBE0-D3(BJ)": 3.51, "r²SCAN-D4": 3.43, "B2GP-PLYP-D3(BJ)": 3.72, "CCSD(T)": 3.71}, {"member": "e⁻ + ZrCl(OH) → ZrCl + OH⁻ (X = OH, hydroxo)", "note": "The singlet of ZrCl(OH) lies too close to its triplet to be sure of its spin. The doublet of ZrCl lies too close to its quartet to be sure of its spin.", "ωB97M-V": 3.96, "PBE0-D3(BJ)": 3.93, "r²SCAN-D4": 3.9, "B2GP-PLYP-D3(BJ)": 4.05, "CCSD(T)": 4.07}, {"member": "e⁻ + ZrCl(OMe) → ZrCl + OCH3⁻ (X = OMe, methoxo)", "note": "The singlet of ZrCl(OMe) lies too close to its triplet to be sure of its spin. The doublet of ZrCl lies too close to its quartet to be sure of its spin.", "ωB97M-V": 3.71, "PBE0-D3(BJ)": 3.64, "r²SCAN-D4": 3.6, "B2GP-PLYP-D3(BJ)": 3.89, "CCSD(T)": 3.91}, {"member": "e⁻ + ZrCl(OEt) → ZrCl + OEt⁻ (X = OEt, ethoxo)", "note": "The singlet of ZrCl(OEt) lies too close to its triplet to be sure of its spin. The doublet of ZrCl lies too close to its quartet to be sure of its spin.", "ωB97M-V": 3.61, "PBE0-D3(BJ)": 3.55, "r²SCAN-D4": 3.48, "B2GP-PLYP-D3(BJ)": 3.79, "CCSD(T)": 3.8}], "agreement": {"margin": 0.05, "all methods": {"on_each_member's_sign": {"agree": 13, "disagree": 0}, "on_each_pair's_order": {"agree": 72, "disagree": 1, "too_close_to_tell": 5}}, "PBE0-D3(BJ) against ωB97M-V": {"on_each_member's_sign": {"agree": 13, "disagree": 0}, "on_each_pair's_order": {"agree": 75, "disagree": 0, "too_close_to_tell": 3}, "mean_difference": -0.0138, "mean_absolute_difference_as_percent_of_the_mean_size": 1.2, "mean_absolute_difference_in_changes_between_members_as_percent_of_their_mean_size": 4.4}, "r²SCAN-D4 against ωB97M-V": {"on_each_member's_sign": {"agree": 13, "disagree": 0}, "on_each_pair's_order": {"agree": 73, "disagree": 0, "too_close_to_tell": 5}, "mean_difference": -0.0677, "mean_absolute_difference_as_percent_of_the_mean_size": 2.4, "mean_absolute_difference_in_changes_between_members_as_percent_of_their_mean_size": 4.1}, "B2GP-PLYP-D3(BJ) against ωB97M-V": {"on_each_member's_sign": {"agree": 13, "disagree": 0}, "on_each_pair's_order": {"agree": 75, "disagree": 0, "too_close_to_tell": 3}, "mean_difference": 0.162, "mean_absolute_difference_as_percent_of_the_mean_size": 5.5, "mean_absolute_difference_in_changes_between_members_as_percent_of_their_mean_size": 6.7}, "CCSD(T) against ωB97M-V": {"on_each_member's_sign": {"agree": 13, "disagree": 0}, "on_each_pair's_order": {"agree": 75, "disagree": 0, "too_close_to_tell": 3}, "mean_difference": 0.134, "mean_absolute_difference_as_percent_of_the_mean_size": 4.6, "mean_absolute_difference_in_changes_between_members_as_percent_of_their_mean_size": 5.9}}}, {"quantity": "the threshold at 0 K of dissociative ionisation, in eV", "methods_and_checks": ["A threshold is the least energy that an electron has to bring for the parts at rest, with no barrier or resonance calculated, and a negative one means that the step gives out energy. Single points in PySCF, in a triple-zeta basis with diffuse functions (quadruple zeta for CCSD(T)), on ωB97X-D3(BJ) structures, with a shared spin–orbit shift and, unless the value is vertical, zero-point energy. A member may never have been made. Each ion has the lowest form that any start reached. Other isomers weren't searched for, and may lie lower. The check that follows covers only the members that are marked as within it. On 16 measured thresholds of dissociative ionisation (of halomethanes, three hydrides and three carbonyls), ωB97M-V is off by a mean of 0.25 eV (2.1%), which passes the limit of 3% that was set beforehand, as do its trends."], "members": [{"member": "e⁻ + ZrCpCl → ZrCl⁺ + Cp + 2 e⁻ (X = Cp)", "ωB97M-V": 11.5, "PBE0-D3(BJ)": 11.53, "r²SCAN-D4": 11.42, "B2GP-PLYP-D3(BJ)": 11.67, "CCSD(T)": 11.69}, {"member": "e⁻ + ZrHCl → ZrCl⁺ + H + 2 e⁻ (X = H)", "ωB97M-V": 9.65, "PBE0-D3(BJ)": 9.58, "r²SCAN-D4": 9.63, "B2GP-PLYP-D3(BJ)": 9.54, "CCSD(T)": 9.65}, {"member": "e⁻ + ZrMeCl → ZrCl⁺ + CH3 + 2 e⁻ (X = Me)", "note": "The singlet of ZrMeCl lies too close to its triplet to be sure of its spin.", "ωB97M-V": 9.64, "PBE0-D3(BJ)": 9.66, "r²SCAN-D4": 9.56, "B2GP-PLYP-D3(BJ)": 9.59, "CCSD(T)": 9.65}, {"member": "e⁻ + ZrEtCl → ZrCl⁺ + C2H5 + 2 e⁻ (X = Et)", "note": "ZrEtCl has 1 further Zr–C contact at a bonding distance (2.60 Å) and 1 further Zr–H contact at a bonding distance (2.17 Å). The singlet of ZrEtCl lies too close to its triplet to be sure of its spin.", "ωB97M-V": 9.48, "PBE0-D3(BJ)": 9.52, "r²SCAN-D4": 9.44, "B2GP-PLYP-D3(BJ)": 9.47, "CCSD(T)": 9.56}, {"member": "e⁻ + ZrFCl → ZrCl⁺ + F + 2 e⁻ (X = F)", "ωB97M-V": 13.35, "PBE0-D3(BJ)": 13.28, "r²SCAN-D4": 13.43, "B2GP-PLYP-D3(BJ)": 13.35, "CCSD(T)": 13.43}, {"member": "e⁻ + ZrCl2 → ZrCl⁺ + Cl + 2 e⁻ (X = Cl)", "ωB97M-V": 11.88, "PBE0-D3(BJ)": 11.89, "r²SCAN-D4": 11.95, "B2GP-PLYP-D3(BJ)": 11.9, "CCSD(T)": 11.92}, {"member": "e⁻ + ZrClBr → ZrCl⁺ + Br + 2 e⁻ (X = Br)", "ωB97M-V": 11.14, "PBE0-D3(BJ)": 11.25, "r²SCAN-D4": 11.32, "B2GP-PLYP-D3(BJ)": 11.29, "CCSD(T)": 11.26}, {"member": "e⁻ + ZrClI → ZrCl⁺ + I + 2 e⁻ (X = I)", "ωB97M-V": 10.33, "PBE0-D3(BJ)": 10.48, "r²SCAN-D4": 10.49, "B2GP-PLYP-D3(BJ)": 10.55, "CCSD(T)": 10.44}, {"member": "e⁻ + ZrCl(NH2) → ZrCl⁺ + NH2 + 2 e⁻ (X = NH2, amido)", "note": "The singlet of ZrCl(NH2) lies too close to its triplet to be sure of its spin.", "ωB97M-V": 10.98, "PBE0-D3(BJ)": 10.97, "r²SCAN-D4": 10.94, "B2GP-PLYP-D3(BJ)": 11.0, "CCSD(T)": 11.06}, {"member": "e⁻ + ZrCl(NMe2) → ZrCl⁺ + NMe2 + 2 e⁻ (X = NMe2, dimethylamido)", "note": "The methods disagree on the spin of ZrCl(NMe2): the singlet is lower in ωB97M-V, by up to 0.02 eV. The relaxed ZrCl(NMe2) is taken as the triplet in every method.", "ωB97M-V": 10.48, "PBE0-D3(BJ)": 10.53, "r²SCAN-D4": 10.5, "B2GP-PLYP-D3(BJ)": 10.64, "CCSD(T)": 10.7}, {"member": "e⁻ + ZrCl(OH) → ZrCl⁺ + OH + 2 e⁻ (X = OH, hydroxo)", "note": "The singlet of ZrCl(OH) lies too close to its triplet to be sure of its spin.", "ωB97M-V": 12.19, "PBE0-D3(BJ)": 12.13, "r²SCAN-D4": 12.18, "B2GP-PLYP-D3(BJ)": 12.24, "CCSD(T)": 12.32}, {"member": "e⁻ + ZrCl(OMe) → ZrCl⁺ + OCH3 + 2 e⁻ (X = OMe, methoxo)", "note": "The singlet of ZrCl(OMe) lies too close to its triplet to be sure of its spin.", "ωB97M-V": 11.7, "PBE0-D3(BJ)": 11.64, "r²SCAN-D4": 11.66, "B2GP-PLYP-D3(BJ)": 11.85, "CCSD(T)": 11.93}, {"member": "e⁻ + ZrCl(OEt) → ZrCl⁺ + OEt + 2 e⁻ (X = OEt, ethoxo)", "note": "The singlet of ZrCl(OEt) lies too close to its triplet to be sure of its spin. OEt keeps 1 imaginary mode, of up to 64i cm⁻¹, which pushing the atoms that way didn't remove.", "ωB97M-V": 11.68, "PBE0-D3(BJ)": 11.63, "r²SCAN-D4": 11.64, "B2GP-PLYP-D3(BJ)": 11.86, "CCSD(T)": 11.93}], "agreement": {"margin": 0.05, "all methods": {"on_each_member's_sign": {"agree": 13, "disagree": 0}, "on_each_pair's_order": {"agree": 73, "disagree": 1, "too_close_to_tell": 4}}, "PBE0-D3(BJ) against ωB97M-V": {"on_each_member's_sign": {"agree": 13, "disagree": 0}, "on_each_pair's_order": {"agree": 75, "disagree": 0, "too_close_to_tell": 3}, "mean_difference": 0.00692, "mean_absolute_difference_as_percent_of_the_mean_size": 0.5, "mean_absolute_difference_in_changes_between_members_as_percent_of_their_mean_size": 6.1}, "r²SCAN-D4 against ωB97M-V": {"on_each_member's_sign": {"agree": 13, "disagree": 0}, "on_each_pair's_order": {"agree": 75, "disagree": 0, "too_close_to_tell": 3}, "mean_difference": 0.0123, "mean_absolute_difference_as_percent_of_the_mean_size": 0.6, "mean_absolute_difference_in_changes_between_members_as_percent_of_their_mean_size": 7.2}, "B2GP-PLYP-D3(BJ) against ωB97M-V": {"on_each_member's_sign": {"agree": 13, "disagree": 0}, "on_each_pair's_order": {"agree": 74, "disagree": 0, "too_close_to_tell": 4}, "mean_difference": 0.0731, "mean_absolute_difference_as_percent_of_the_mean_size": 0.9, "mean_absolute_difference_in_changes_between_members_as_percent_of_their_mean_size": 9.1}, "CCSD(T) against ωB97M-V": {"on_each_member's_sign": {"agree": 13, "disagree": 0}, "on_each_pair's_order": {"agree": 74, "disagree": 0, "too_close_to_tell": 4}, "mean_difference": 0.118, "mean_absolute_difference_as_percent_of_the_mean_size": 1.1, "mean_absolute_difference_in_changes_between_members_as_percent_of_their_mean_size": 7.3}}}, {"quantity": "the threshold at 0 K of dissociative attachment, with the electron on what remains, in eV", "methods_and_checks": ["A threshold is the least energy that an electron has to bring for the parts at rest, with no barrier or resonance calculated, and a negative one means that the step gives out energy. Single points in PySCF, in a triple-zeta basis with diffuse functions (quadruple zeta for CCSD(T)), on ωB97X-D3(BJ) structures, with a shared spin–orbit shift and, unless the value is vertical, zero-point energy. A member may never have been made. Each ion has the lowest form that any start reached. Other isomers weren't searched for, and may lie lower. Thresholds of attachment aren't checked against measurements."], "members": [{"member": "e⁻ + ZrCpCl → ZrCl⁻ + Cp (X = Cp)", "note": "In the reference determinant of B2GP-PLYP-D3(BJ), ZrCl⁻ is a mixture of spins (⟨S²⟩ is 2.22, against 2.00 for a pure triplet), which makes B2GP-PLYP-D3(BJ) less sure.", "ωB97M-V": 3.85, "PBE0-D3(BJ)": 3.96, "r²SCAN-D4": 3.85, "B2GP-PLYP-D3(BJ)": 4.14, "CCSD(T)": 3.92}, {"member": "e⁻ + ZrHCl → ZrCl⁻ + H (X = H)", "note": "In the reference determinant of B2GP-PLYP-D3(BJ), ZrCl⁻ is a mixture of spins (⟨S²⟩ is 2.22, against 2.00 for a pure triplet), which makes B2GP-PLYP-D3(BJ) less sure.", "ωB97M-V": 2.0, "PBE0-D3(BJ)": 2.01, "r²SCAN-D4": 2.07, "B2GP-PLYP-D3(BJ)": 2.0, "CCSD(T)": 1.88}, {"member": "e⁻ + ZrMeCl → ZrCl⁻ + CH3 (X = Me)", "note": "The singlet of ZrMeCl lies too close to its triplet to be sure of its spin. In the reference determinant of B2GP-PLYP-D3(BJ), ZrCl⁻ is a mixture of spins (⟨S²⟩ is 2.22, against 2.00 for a pure triplet), which makes B2GP-PLYP-D3(BJ) less sure.", "ωB97M-V": 1.99, "PBE0-D3(BJ)": 2.09, "r²SCAN-D4": 1.99, "B2GP-PLYP-D3(BJ)": 2.06, "CCSD(T)": 1.88}, {"member": "e⁻ + ZrEtCl → ZrCl⁻ + C2H5 (X = Et)", "note": "ZrEtCl has 1 further Zr–C contact at a bonding distance (2.60 Å) and 1 further Zr–H contact at a bonding distance (2.17 Å). The singlet of ZrEtCl lies too close to its triplet to be sure of its spin. In the reference determinant of B2GP-PLYP-D3(BJ), ZrCl⁻ is a mixture of spins (⟨S²⟩ is 2.22, against 2.00 for a pure triplet), which makes B2GP-PLYP-D3(BJ) less sure.", "ωB97M-V": 1.83, "PBE0-D3(BJ)": 1.95, "r²SCAN-D4": 1.88, "B2GP-PLYP-D3(BJ)": 1.94, "CCSD(T)": 1.78}, {"member": "e⁻ + ZrFCl → ZrCl⁻ + F (X = F)", "note": "In the reference determinant of B2GP-PLYP-D3(BJ), ZrCl⁻ is a mixture of spins (⟨S²⟩ is 2.22, against 2.00 for a pure triplet), which makes B2GP-PLYP-D3(BJ) less sure.", "ωB97M-V": 5.7, "PBE0-D3(BJ)": 5.71, "r²SCAN-D4": 5.86, "B2GP-PLYP-D3(BJ)": 5.81, "CCSD(T)": 5.66}, {"member": "e⁻ + ZrCl2 → ZrCl⁻ + Cl (X = Cl)", "note": "In the reference determinant of B2GP-PLYP-D3(BJ), ZrCl⁻ is a mixture of spins (⟨S²⟩ is 2.22, against 2.00 for a pure triplet), which makes B2GP-PLYP-D3(BJ) less sure.", "ωB97M-V": 4.23, "PBE0-D3(BJ)": 4.32, "r²SCAN-D4": 4.39, "B2GP-PLYP-D3(BJ)": 4.37, "CCSD(T)": 4.15}, {"member": "e⁻ + ZrClBr → ZrCl⁻ + Br (X = Br)", "note": "In the reference determinant of B2GP-PLYP-D3(BJ), ZrCl⁻ is a mixture of spins (⟨S²⟩ is 2.22, against 2.00 for a pure triplet), which makes B2GP-PLYP-D3(BJ) less sure.", "ωB97M-V": 3.49, "PBE0-D3(BJ)": 3.68, "r²SCAN-D4": 3.75, "B2GP-PLYP-D3(BJ)": 3.75, "CCSD(T)": 3.49}, {"member": "e⁻ + ZrClI → ZrCl⁻ + I (X = I)", "note": "In the reference determinant of B2GP-PLYP-D3(BJ), ZrCl⁻ is a mixture of spins (⟨S²⟩ is 2.22, against 2.00 for a pure triplet), which makes B2GP-PLYP-D3(BJ) less sure.", "ωB97M-V": 2.68, "PBE0-D3(BJ)": 2.9, "r²SCAN-D4": 2.93, "B2GP-PLYP-D3(BJ)": 3.01, "CCSD(T)": 2.67}, {"member": "e⁻ + ZrCl(NH2) → ZrCl⁻ + NH2 (X = NH2, amido)", "note": "The singlet of ZrCl(NH2) lies too close to its triplet to be sure of its spin. In the reference determinant of B2GP-PLYP-D3(BJ), ZrCl⁻ is a mixture of spins (⟨S²⟩ is 2.22, against 2.00 for a pure triplet), which makes B2GP-PLYP-D3(BJ) less sure.", "ωB97M-V": 3.33, "PBE0-D3(BJ)": 3.4, "r²SCAN-D4": 3.37, "B2GP-PLYP-D3(BJ)": 3.46, "CCSD(T)": 3.29}, {"member": "e⁻ + ZrCl(NMe2) → ZrCl⁻ + NMe2 (X = NMe2, dimethylamido)", "note": "The methods disagree on the spin of ZrCl(NMe2): the singlet is lower in ωB97M-V, by up to 0.02 eV. The relaxed ZrCl(NMe2) is taken as the triplet in every method. In the reference determinant of B2GP-PLYP-D3(BJ), ZrCl⁻ is a mixture of spins (⟨S²⟩ is 2.22, against 2.00 for a pure triplet), which makes B2GP-PLYP-D3(BJ) less sure.", "ωB97M-V": 2.83, "PBE0-D3(BJ)": 2.96, "r²SCAN-D4": 2.93, "B2GP-PLYP-D3(BJ)": 3.11, "CCSD(T)": 2.93}, {"member": "e⁻ + ZrCl(OH) → ZrCl⁻ + OH (X = OH, hydroxo)", "note": "The singlet of ZrCl(OH) lies too close to its triplet to be sure of its spin. In the reference determinant of B2GP-PLYP-D3(BJ), ZrCl⁻ is a mixture of spins (⟨S²⟩ is 2.22, against 2.00 for a pure triplet), which makes B2GP-PLYP-D3(BJ) less sure.", "ωB97M-V": 4.54, "PBE0-D3(BJ)": 4.56, "r²SCAN-D4": 4.61, "B2GP-PLYP-D3(BJ)": 4.71, "CCSD(T)": 4.55}, {"member": "e⁻ + ZrCl(OMe) → ZrCl⁻ + OCH3 (X = OMe, methoxo)", "note": "The singlet of ZrCl(OMe) lies too close to its triplet to be sure of its spin. In the reference determinant of B2GP-PLYP-D3(BJ), ZrCl⁻ is a mixture of spins (⟨S²⟩ is 2.22, against 2.00 for a pure triplet), which makes B2GP-PLYP-D3(BJ) less sure.", "ωB97M-V": 4.05, "PBE0-D3(BJ)": 4.07, "r²SCAN-D4": 4.09, "B2GP-PLYP-D3(BJ)": 4.32, "CCSD(T)": 4.15}, {"member": "e⁻ + ZrCl(OEt) → ZrCl⁻ + OEt (X = OEt, ethoxo)", "note": "The singlet of ZrCl(OEt) lies too close to its triplet to be sure of its spin. In the reference determinant of B2GP-PLYP-D3(BJ), ZrCl⁻ is a mixture of spins (⟨S²⟩ is 2.22, against 2.00 for a pure triplet), which makes B2GP-PLYP-D3(BJ) less sure. Its own record has more doubts.", "ωB97M-V": 4.03, "PBE0-D3(BJ)": 4.06, "r²SCAN-D4": 4.08, "B2GP-PLYP-D3(BJ)": 4.32, "CCSD(T)": 4.16}], "agreement": {"margin": 0.05, "all methods": {"on_each_member's_sign": {"agree": 13, "disagree": 0}, "on_each_pair's_order": {"agree": 73, "disagree": 1, "too_close_to_tell": 4}}, "PBE0-D3(BJ) against ωB97M-V": {"on_each_member's_sign": {"agree": 13, "disagree": 0}, "on_each_pair's_order": {"agree": 76, "disagree": 0, "too_close_to_tell": 2}, "mean_difference": 0.0862, "mean_absolute_difference_as_percent_of_the_mean_size": 2.5, "mean_absolute_difference_in_changes_between_members_as_percent_of_their_mean_size": 6.0}, "r²SCAN-D4 against ωB97M-V": {"on_each_member's_sign": {"agree": 13, "disagree": 0}, "on_each_pair's_order": {"agree": 75, "disagree": 0, "too_close_to_tell": 3}, "mean_difference": 0.0962, "mean_absolute_difference_as_percent_of_the_mean_size": 2.8, "mean_absolute_difference_in_changes_between_members_as_percent_of_their_mean_size": 7.3}, "B2GP-PLYP-D3(BJ) against ωB97M-V": {"on_each_member's_sign": {"agree": 13, "disagree": 0}, "on_each_pair's_order": {"agree": 74, "disagree": 0, "too_close_to_tell": 4}, "mean_difference": 0.188, "mean_absolute_difference_as_percent_of_the_mean_size": 5.5, "mean_absolute_difference_in_changes_between_members_as_percent_of_their_mean_size": 9.1}, "CCSD(T) against ωB97M-V": {"on_each_member's_sign": {"agree": 13, "disagree": 0}, "on_each_pair's_order": {"agree": 74, "disagree": 0, "too_close_to_tell": 4}, "mean_difference": -0.00308, "mean_absolute_difference_as_percent_of_the_mean_size": 1.9, "mean_absolute_difference_in_changes_between_members_as_percent_of_their_mean_size": 7.3}}}]}